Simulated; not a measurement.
{"formula": "Rb2PrErTe4", "space_group": "P2/m", "property": "relaxed structure and formation energy", "method": {"name": "r²SCAN+rVV10", "program": "our DFT code"}, "notes": ["A learned potential took the relaxation's first steps, and DFT finished it. No distortion of lower symmetry was looked for, except any that an order of spins or orbitals brings, so the crystal may be unstable against one.", "The values with spin–orbit coupling rest on a further run, with no atom moved. All the others leave it out. In our tests on six compounds, our DFT code and VASP differed by 0.01 eV per atom on average in the coupling's effect on the formation energy.", "The hull is built from a list of measured and predicted phases of these elements, in the same method. Most of those were relaxed by a learned potential and then loosely by DFT, which in a few left the potential's cell as it was.", "A label such as Rb1 counts that element's sites, in the structure's order.", "The formation energy is relative to bcc Rb, double hcp Pr, hcp Er (taken without spin, though weak 5d moments would lower that metal by about 20 meV per atom in r²SCAN with 4f frozen) and trigonal Te.", "Our list of phases has no other structure of this formula, so none was compared.", "Pr and Er are calculated as trivalent, with their 4f electrons held in the core, so those moments and levels are left out. Their PAW files are pslibrary's, regenerated with an added f projector that was set by agreement with VASP.", "Holding 4f in the core leaves false steps in formation energy from one lanthanide to the next. The energy above the hull mostly cancels these steps. A frozen 4f shell overstates the lanthanides' contraction. In our r²SCAN tests against measured cells, insulators' volumes were typically 2% too large with Pr or Nd and 1 to 2% too small with Dy to Tm, against 0.5% too large with Y, La or Lu.", "The gap in r²SCAN+rVV10 is typically 20 to 30% too narrow, by our tests.", "With spin–orbit coupling a gap in r²SCAN+rVV10 is usually too narrow, so it needn't be nearer the real one than the gap without.", "Its values with spin–orbit coupling are our DFT code's without it, plus the changes that VASP finds in r²SCAN, since our DFT code can't add it with our PAW files that hold 4f electrons in the core."], "structure": {"cell": {"a": 7.877, "b": 4.541, "c": 8.842, "beta": 107.23}, "sites": [["Rb", "1a", 0, 0, 0], ["Rb", "1e", 0.5, 0.5, 0], ["Pr", "1f", 0, 0.5, 0.5], ["Er", "1g", 0.5, 0, 0.5], ["Te", "2m", 0.2463, 0, 0.7071], ["Te", "2n", 0.2762, 0.5, 0.2981]], "relaxed_in": "r²SCAN+rVV10", "before_relaxation": {"source": "a calculated one from the Alexandria database", "space_group": "P2/m", "cell": {"a": 7.954, "b": 4.589, "c": 8.966, "beta": 107.17}, "sites": [["Rb", "1a", 0, 0, 0], ["Rb", "1e", 0.5, 0.5, 0], ["Pr", "1f", 0, 0.5, 0.5], ["Er", "1g", 0.5, 0, 0.5], ["Te", "2m", 0.2447, 0, 0.7041], ["Te", "2n", 0.2766, 0.5, 0.3006]]}}, "values": {"formation_energy_eV_per_atom": -1.644, "energy_above_hull_meV_per_atom": 7, "band_gap_eV": 1.53, "gap_is_direct": true, "least_direct_gap_eV": 1.53, "density_g_per_cm3": 5.44, "volume_Å3_per_atom": 37.76, "magnetic_order_without_4f_moments": "none", "formation_energy_with_spin_orbit_eV_per_atom": -1.631, "band_gap_with_spin_orbit_eV": 1.23, "least_direct_gap_with_spin_orbit_eV": 1.23, "dimensions_of_bonding": 3, "is_polar": false, "nearest_neighbours_Å": {"Er–Te": 3.08, "Pr–Te": 3.19, "Rb–Te": 3.58}, "neighbours": {"Rb1": "6 Te at 3.67 Å [RbTe₆ octahedron, angles 77 to 103°]", "Rb2": "6 Te at 3.58 Å [RbTe₆ octahedron, angles 76 to 104°]", "Pr": "6 Te (4 at 3.19 and 2 at 3.20 Å) [PrTe₆ octahedron, angles 86 to 94°]", "Er": "6 Te (2 at 3.08 and 4 at 3.10 Å) [ErTe₆ octahedron, angles 86 to 94°]", "Te1": "1 Er at 3.08 Å, 2 Pr at 3.19 Å and 3 Rb (2 at 3.58 and 1 at 3.67 Å)", "Te2": "2 Er at 3.10 Å, 1 Pr at 3.20 Å and 3 Rb (1 at 3.58 and 2 at 3.67 Å)"}, "lowest_mixture_of_other_formulas": [{"formula": "RbErTe2", "space_group": "R-3m", "share_of_atoms": 0.5, "formation_energy_eV_per_atom": -1.63, "structure_is_by_analogy": true}, {"formula": "RbPrTe2", "space_group": "R-3m", "share_of_atoms": 0.5, "formation_energy_eV_per_atom": -1.672, "structure_is_by_analogy": true}], "energy_above_that_mixture_meV_per_atom": 7}, "notes_on_the_results": {"notes": ["Through its 6 Te, Pr shares edges with 2 Pr and 4 Er. Through its 6 Te, Er shares edges with 4 Pr and 2 Er. That count leaves out Rb.", "No moments survive from a start with parallel spins.", "The band gap is direct, at Γ. The conduction bands are as low at the zone-boundary point k = (0.5, 0.5, −0.5), to within 0.01 eV. Here k is in the reciprocal axes of the conventional cell.", "In VASP's r²SCAN, the gap with spin–orbit coupling is 1.27 eV, against 1.57 eV without it. Its band edges weren't searched for again with spin–orbit coupling, so its gap with that may be too wide."], "on_the_method": {"known_error": "On compounds with a large volume per atom in our tests, it missed measured formation enthalpies by 0.06 eV per atom and volumes by 1.7% on average. Its competing phases and elements may have used any of our builds. Put on one zero, their energies agreed within 0.13 meV per atom in nine of ten, but about one magnetic run in fifty ended in another state."}}, "run_times": {"relaxation_and_ground_state": ["The learned potential PET-OMat, first guess at the structure, which DFT may not use (8 atoms): 6 s on 4 vCPUs (AMD EPYC).", "Our DFT code, r²SCAN+rVV10 single point (8 atoms, 32 k-points, spin-polarised): 35 s on 4 vCPUs (Intel Xeon).", "Our DFT code, r²SCAN+rVV10 relaxation (8 atoms, 32 k-points, 6 steps): 30 s on 4 vCPUs (Intel Xeon).", "Our DFT code, r²SCAN+rVV10 relaxation (8 atoms, 140 k-points, 3 steps): 23 s on 16 vCPUs (Intel Xeon).", "Our DFT code, r²SCAN+rVV10 single point with band energies (8 atoms, 32 k-points, bands at 88 k-points): 9 s on 16 vCPUs (Intel Xeon).", "Our DFT code, r²SCAN+rVV10 single point with band energies (8 atoms, 32 k-points, bands at 19 k-points): 24 s on 4 vCPUs (Intel Xeon)."]}}